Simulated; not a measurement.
{"film": "NiAl", "face": "NiAl(110)", "precursor": "Ni(CO)4", "co_reactants": ["Al(CH3)3"], "about": "A calculated cycle of thermal atomic layer deposition (ALD), in growth on one face of the film itself, so it says nothing of nucleation on another material. Its values are calculated, and use a measurement only where they say so. The precursor and the process may never have been tried, and volatility wasn't calculated. * marks an adsorbed species, (g) a gas and (s) a solid. Formulas show which atoms are joined, and no multiple bonds.", "caveat": "In rev-vdW-DF2's tests of this slab with Cl, CO and an adatom, a finer k-mesh than the energies' moved an energy of adsorption by up to 0.02 eV (1.2%), a wider cell (where the site was the same) by 0.01 eV (1.1%), and more held layers by 0.04 eV (2.9%), where the percentages are of those energies' mean size.", "series": ["Thermal ALD on NiAl(110) with Al(CH3)3, in which the metal's precursor changes", "Thermal ALD on NiAl(110) from Ni(CO)4, in which the co-reactant changes", "Thermal ALD from Ni(CO)4 and Al(CH3)3, in which the film or its face changes"], "conditions": "Ni(CO)4 at 10 Pa for 2 s, then Al(CH3)3 at 100 Pa for 10 s, each followed by 5 s in vacuum. Single Al(CH3)3 units are in equilibrium with larger molecules, which are taken to land as such units with no barrier.", "method": {"slab": "The slab was cut from the crystal at rev-vdW-DF2's lattice (a = 2.881 Å), and is 6.2 Å thick, with its lowest 50% of atoms held and Al and Ni outermost. In rev-vdW-DF2 it had the lowest surface energy of 8 endings of 5 low-index faces that aren't polar, each in its smallest cell, at chemical potentials midway between those of the film's equilibria with its two neighbouring solids.", "dft": "Plane-wave PAW DFT in our DFT code. Each adsorbed fragment and each step was calculated alone on a slab about 11 to 14 Å wide. Learned potentials proposed poses and paths, and rev-vdW-DF2 gave the structures and the adsorbates' harmonic vibrations. r²SCAN+rVV10, optB88-vdW and RPBE are single points on those. optB88-vdW is close kin to rev-vdW-DF2, so their agreement shows little. RPBE has no dispersion, and can leave a molecule unbound on those structures, which acts as a false barrier to its landing, so its kinetics means little for bulky precursors.", "network": "The steps were listed by rule: the loss of each ligand, the scissions of small fragments, chosen transfers of H and of ligands, and the ways to volatile products. A step outside that list may be faster. A metal complex or silane that any of our cycles doses is taken only in the pose in which it lands, even where a step makes it on the face. Some have a form that is lower by 0.2 to about 2 eV, so such a step can be far too slow. No step here joins C* to C2*, which can matter. The co-reactant by itself runs on all this cycle's steps, which depend on the precursor's ligands, so its own deposit, and whether growth counts as self-limited, can differ greatly between cycles on one face.", "rates": "Harmonic transition-state theory, on the adsorbates' own modes less a saddle's lowest, with those under 50 cm⁻¹ raised to that, and ideal gases with their full entropy. There's no tunnelling, and equivalent paths count once. Diffusion and a molecule's landing in its adsorbed state are assumed to have no barrier. An atom joins or leaves a solid, with no barrier, as a bare adatom. On a flat face a lone one usually lies well above the solid, so the last ligand may leave more easily at a real step or island. A metal atom can also do so with one of the face's O, as at a kink, and in a further run with one halogen. Either can give etching, which may or may not be real. Where DFT's layers of a compound film's own elements, or of Al or Zn, gather into islands, atoms also pass straight between those and the solids, which can speed etching as well as growth, though a step's values are a lone adatom's. Other atoms first have to leave theirs.", "simulation": "Our own mean-field rate equations, with 15 sites a nm² and nothing fitted to measurements, ran from the clean face for up to 100 cycles. Residues can go on building up for thousands, so even a growth that isn't marked as still changing may later fall, or stop. By-products never return, one with a metal, Si or B but no C or H leaves no faster than its vapour pressure in that functional allows (where it isn't also a reactant, and the calculated solids and 100 Pa of O2 can make it up; RPBE's is often many powers of ten above the others', and can give false etching), and the face keeps its structure. In a cycle, residues stay on top and block the face, and a solid that their chemical potentials favour is only noted. The precursor was also run by itself, on the steps that all its cycles on this face share, and once more with its metal's carbides, nitrides, oxides and phosphides free to grow and one atomic layer of the film within reach. Any carbon of its own can also become graphite, with no barrier, in a third such run, and in no other. In those three its own O, and its N except on a nitride, are crowded as its other fragments are. No other solid has a surface of its own, so the model can miss the growth of an oxide that ends a real window. The cycles ended sooner only where they repeated exactly, or were very slow to integrate. Any others are marked as still changing if their deposit varied by over 5% plus 0.005 atoms a nm² in the last 30, unless they swing. A swing's mean can depend on the time steps. The metal and each calculated compound of the film's two elements can grow, with no barrier to nucleation or to mixing, though a bare metal atom reaches a compound only through its pure solid, and one atomic layer of the earlier film can react in each cycle, or in the whole of a reactant's run by itself. Many windows rest on that depth. Bare foreign adatoms that are under 1e-20 a site name no solid, unless the face also holds islands of them, or bare carbon chains.", "crowding": "A fragment's binding weakens as in DFT's layers of it, or of one with the same two or more atoms other than H, and steeply beyond the densest, which a small cell can make too sharp for a large ligand. Any other, and NH3, is raised by the layer's spreading pressure times its van der Waals footprint, and if it's volatile by at most its binding. Any attraction in DFT's layers is left out, unless single atoms gather into islands. A gas with a calculated vapour pressure counts as volatile above 1e-4 Pa, a sharp switch that can itself start or stop the growth. Only this cycle's own layers lend their curves, so another cycle on this face may crowd the same fragment differently. A molecule that may lie on top of the layer takes almost no room, so one that evaporates slowly can pile up past a layer. A metal complex's saddle is raised as its reactants are, and any other by the mean of its two sides. There are no hydrogen bonds between unlike species, so NH3 and H2O are hindered too much. In 5678 of our rev-vdW-DF2 calculations of a fragment or a saddle in a layer of another, made after this rule was chosen, the mean rise was 0.52 eV, and 0.80 eV by this rule, whose mean error was 0.50 eV (77% of the rises' mean size). 40% of those layers were of O, CO, Cl or F, and 75% on pure metals. A full layer can jam, since a step's products need their whole size in it, which can give a false lack of growth. Growth can be very sensitive to those sizes: making one residue 7% smaller cut one cycle's a hundredfold, and giving fragments that differ only in H their own sizes, in place of one, moved some onsets by over 200 K, in several functionals alike. The model also assumes that H crowds only H, that bare metal atoms crowd only each other, that a co-reactant's own O, N, halogen, Si, B, Al or Zn species crowd only each other (but for O beside a halide or oxide precursor), and that all the rest crowd each other. In DFT's layers those groups do crowd each other. The assumption stands in for a real layer's defects and for reactions on top of it, so the groups' amounts can add up to more than a real face holds. One further run has a single group."}, "checks_against_measurements": ["This model missed our pass mark against published processes (70% of each outcome right, and temperatures within 50 K, better than guessing their median and 75% in order). So did an earlier version, whose cases guided its changes. It ran at its own doses, on flat faces, and is fitted to no case, but wasn't built blind to any. Growth counted, self-limited or not, at any temperature that the paper tried, unless one foreign solid stayed favoured. The figures are rev-vdW-DF2's. Its new cases are too few for a pass. Of 6 processes that grew the metal, it grew it in 3, but all of those are just old cases with one more dose. In 6 that grew an oxide or a nitride, it grew no metal, but nothing else either. For 7 precursors, its temperatures of decomposition were a mean 219 K from the published ones (42% of the absolute temperature; +162 K with its sign), or 120 K (23%; +40 K) if their carbon can become graphite, against 85 K for guessing their median. Many of the published ones are only upper bounds, and one is disputed. On the old cases, which are no test of the changes, it grew the metal in 19 of the 24 that did (RPBE in 4, and rev-vdW-DF2 in 2 if every adsorbate crowds every other), and wrongly in 3 of the 11 that didn't. It was off by 78 K (16%; +58 K) in 18 lowest reported temperatures of growth, against 47 K for guessing, and by 267 K (50%; +255 K) in 8 of decomposition, or 126 K (24%; +37 K) with graphite, against 86 K. Temperatures outside 50 to 650 °C count as those ends, and without graphite 9 of the 15 precursors didn't decompose below 650 °C. Most of the processes that grew the metal burn the ligands of Ru, Rh or Ir, and none confirms the model's growth from a chloride, or of a silicide or an aluminide.", "Against the tabulated enthalpies of 26 whole reactions of 12 precursors (halides, carbonyls and RuO₄), for each molecule of precursor, the mean absolute error was 1.57 eV (47% of the mean size) in rev-vdW-DF2, 1.59 (47%) in r²SCAN+rVV10, 1.94 (57%) in optB88-vdW and 1.76 (52%) in RPBE. Every one was too far uphill in every method, so the methods' spread doesn't show this error. VASP repeated three of them in all but RPBE, and was a further 0.05 to 0.36 eV uphill (2% to 13% of the error). In rev-vdW-DF2, 93 differences between them of over 0.3 eV (5.1 on average) were 15% off, and 95% had the right sign. So rev-vdW-DF2 missed our pass mark (0.5 eV and 15%). For 3 that burn two precursors' ligands, the mean absolute error was 5.53 eV (8.9% of the mean size) in rev-vdW-DF2, 4.46 (7.1%) in r²SCAN+rVV10, 5.67 (9.1%) in optB88-vdW and 4.88 (7.8%) in RPBE. So rev-vdW-DF2 missed our pass mark (the same).", "Against 15 barriers of small molecules on Ru, Rh, Ir and NiAl, derived from measurements (three are those of functionals that match molecular beams, one of them RPBE), the mean absolute error was 0.41 eV (46% of the mean size) in rev-vdW-DF2, 0.50 (55%) in r²SCAN+rVV10, 0.35 (39%) in optB88-vdW and 0.16 (18%) in RPBE. On average rev-vdW-DF2 put the 7 from the gas 0.56 eV (77%) too low, the 5 splittings on the surface 0.29 eV (31%) too low and the 3 recombinations 0.28 eV (22%) too high. In rev-vdW-DF2, 29 differences between them of over 0.2 eV (0.87 on average) were 58% off, and 86% had the right sign. So rev-vdW-DF2 missed our pass mark (0.2 eV and 25%, with differences under 50% off and 85% right in sign). RPBE met it. Trends between faces are barely tested. No measured case had a halogen, a precursor or a large ligand, or was on Mo or a silicide.", "Against 9 binding energies of H, O and small molecules on Ru, Rh and Ir, derived from measurements, the mean absolute error was 0.33 eV (29% of the mean size) in rev-vdW-DF2, 0.49 (43%) in r²SCAN+rVV10, 0.33 (29%) in optB88-vdW and 0.29 (25%) in RPBE. In rev-vdW-DF2, all of them were too strong. RPBE's error is mostly that of NH₃ and two alkanes, which it binds too weakly or not at all. In rev-vdW-DF2, 7 differences between them of over 0.2 eV (0.61 on average) were 25% off, and 100% had the right sign. So rev-vdW-DF2 missed our pass mark (0.2 eV and 25%, with differences under 50% off and 85% right in sign). Trends between faces are barely tested. No measured case had a halogen, a precursor or a large ligand, or was on Mo or a compound."], "this_network": {"fragments": 40, "steps": {"with a saddle": 58, "with no saddle on their lowest proposed path": 1, "dropped, since a fragment of theirs falls apart by itself": 1}, "layers": 13}, "how_steps_are_given": "Each functional's list is the reaction energy and the barrier (electronic, in eV), and log10 of the rate constant per second at 200, 300 and 400 °C. All are for the bare face, and count from reactants that lie apart, so crowding changes them. A rate is the constant times each reactant's coverage, and a landing's is for one site at its dose's pressure. The bonds and the prefactor are rev-vdW-DF2's, and the prefactor goes with the electronic barrier at 300 °C. The lists of fastest steps rank only scissions, chosen transfers and desorption, and not additions or most other reverse steps, which may be faster.", "cycle": {"simulation": "rev-vdW-DF2's at 50 °C", "outcome": "unlimited growth, off the film's composition, with solid C favoured", "its last cycle's balance for each Ni atom, to two figures, without traces but with side reactions, which an endless supply of gas can make huge": "Ni(CO)4(g) + 0.049 Al(CH3)3(g) → Ni(s) + 0.048 C2H2(g) + 4 CO(g) + 0.095 H2(g)", "route": "One closed route along that cycle's net flows, for one unit of Ni. Others run beside it, so its net reaction needn't be the balance. On balance this route takes up no Al(CH3)3.", "net": {"reaction": "Ni(CO)4(g) → Ni(s) + 4 CO(g)", "electronic energy, and free energy at 200, 300 and 400 °C with each gas at 1 bar, in eV": {"rev-vdW-DF2": [2.85, 0.69, 0.28, -0.12], "r²SCAN+rVV10": [2.96, 0.81, 0.4, 0.0], "optB88-vdW": [2.76, 0.6, 0.19, -0.21], "RPBE": [2.65, 0.5, 0.09, -0.31]}, "agreement": "The functionals agree on the sign at 300 °C, where they differ by up to 0.31 eV, or 129% of its mean size.", "by_other_methods": {"about": "Enthalpy at 298 K, partly from measurement. The gases and the solid's free atoms are in each method, in Gaussians, with rev-vdW-DF2's vibrations. The atoms condense by their elements' measured enthalpies of sublimation (CRC Handbook, 2000), and a compound forms from its elements in rev-vdW-DF2. It has no spin–orbit coupling, whose lowering of a heavy atom would put deposition further downhill. No rate or simulation uses it. Against the tabulated enthalpies of 12 reductions of gaseous halides and oxides by H₂, the mean absolute error was 0.46 eV (20% of the mean size) in ωB97M-V, 0.55 (23%) in ωB97M(2) and 0.35 (15%) in CCSD(T). So ωB97M-V missed our pass mark (0.5 eV and 15%). On the 26 reactions by which the slabs' methods were checked, the mean absolute error was 0.72 eV (21% of the mean size) in ωB97M-V, 0.85 (25%) in ωB97M(2) and 0.32 (9.4%) in CCSD(T). On the 3 that burn ligands, the mean absolute error was 1.68 eV (2.7% of the mean size) in ωB97M-V, 1.68 (2.7%) in ωB97M(2) and 0.32 (2.1%) in CCSD(T) (on the 1 that gave a value). No scored case had Rh or Ir. The double hybrid ωB97M(2) can break down on Ni and Co complexes: it gives 4.0 eV for Ni(CO)4 → Ni + 4 CO, over twice CCSD(T)'s 1.9. No scored case had Co.", "enthalpy_at_25_°C_eV": {"CCSD(T)": 1.86, "ωB97M-V": 0.74, "ωB97M(2)": 4.01}}}, "doses": [{"dose": "Ni(CO)4", "sum": "Ni(CO)4(g) → Ni(s) + 4 CO(g)", "steps": [{"step": "Ni(CO)4(g) → Ni(CO)4*", "rev-vdW-DF2": [-1.73, 0.0, 3.8, 3.7, 3.7], "r²SCAN+rVV10": [-2.12, 0.0, 3.8, 3.7, 3.7], "optB88-vdW": [-1.66, 0.0, 3.8, 3.7, 3.7], "RPBE": [-0.4, 0.0, 3.2, 2.7, 2.3]}, {"step": "Ni(CO)4* → Ni(CO)3* + CO*", "note": "Its lowest proposed path had no saddle. Any further barrier is the height of a pose on that path over the lowest one.", "rev-vdW-DF2": [-0.43, 0.0, 13.0, 13.1, 13.1], "r²SCAN+rVV10": [-0.44, 0.0, 13.0, 13.1, 13.1], "optB88-vdW": [-0.4, 0.0, 13.0, 13.1, 13.1], "RPBE": [-0.5, 0.0, 13.0, 13.1, 13.1], "log10_prefactor": 13.1}, {"step": "Ni(CO)3* → Ni(CO)2* + CO*", "rev-vdW-DF2": [-0.02, 0.28, 9.8, 10.3, 10.7], "r²SCAN+rVV10": [0.02, 0.28, 9.7, 10.2, 10.6], "optB88-vdW": [-0.04, 0.28, 9.8, 10.3, 10.6], "RPBE": [-0.12, 0.29, 9.7, 10.2, 10.6], "bonds_at_the_saddle": "Ni–C 2.75 Å", "log10_prefactor": 12.7}, {"step": "Ni(CO)2* → Ni(CO)* + CO*", "rev-vdW-DF2": [0.39, 0.53, 7.2, 8.2, 8.9], "r²SCAN+rVV10": [0.39, 0.55, 7.0, 8.0, 8.8], "optB88-vdW": [0.38, 0.51, 7.5, 8.4, 9.1], "RPBE": [0.28, 0.47, 7.9, 8.8, 9.4], "bonds_at_the_saddle": "Ni–C 2.50 Å", "log10_prefactor": 12.9}, {"step": "Ni(CO)* → Ni* + CO*", "rev-vdW-DF2": [0.45, 0.68, 5.1, 6.3, 7.2], "r²SCAN+rVV10": [0.44, 0.65, 5.4, 6.6, 7.4], "optB88-vdW": [0.48, 0.73, 4.5, 5.9, 6.8], "RPBE": [0.55, 0.85, 3.2, 4.8, 5.9], "bonds_at_the_saddle": "Ni–C 2.75 Å", "log10_prefactor": 12.3}, {"step": "CO* → CO(g)", "times": "4", "rev-vdW-DF2": [1.29, 1.29, 2.7, 4.9, 6.4], "r²SCAN+rVV10": [1.47, 1.47, 0.7, 3.3, 5.0], "optB88-vdW": [1.23, 1.23, 3.2, 5.3, 6.8], "RPBE": [0.92, 0.92, 6.5, 8.0, 9.1], "log10_prefactor": 16.2}, {"step": "Ni* → Ni(s)", "reaction_energy_eV": {"rev-vdW-DF2": -0.96, "r²SCAN+rVV10": -1.2, "optB88-vdW": -0.92, "RPBE": -0.87}}]}]}, "competing_reactions": {"fastest_steps_of_each_reactant_and_ligand": {"Ni(CO)4*": [{"step": "Ni(CO)4* → Ni(CO)3* + CO*", "values": "as above"}, {"step": "Ni(CO)4* → Ni(CO)4(g)", "rev-vdW-DF2": [1.73, 1.73, -0.6, 2.5, 4.6], "r²SCAN+rVV10": [2.12, 2.12, -4.8, -1.0, 1.6], "optB88-vdW": [1.66, 1.66, 0.1, 3.0, 5.1], "RPBE": [0.4, 0.4, 13.0, 13.1, 13.1], "log10_prefactor": 17.7}], "Al(CH3)3*": [{"step": "Al(CH3)3* → Al(CH3)2* + CH3*", "rev-vdW-DF2": [-0.11, 0.13, 11.9, 12.1, 12.2], "r²SCAN+rVV10": [-0.26, 0.06, 12.5, 12.6, 12.7], "optB88-vdW": [0.0, 0.21, 11.0, 11.4, 11.6], "RPBE": [-0.08, 0.19, 11.2, 11.6, 11.8], "bonds_at_the_saddle": "Al–C 2.90 Å", "log10_prefactor": 13.2}, {"step": "Al(CH3)3* → Al(CH3)3(g)", "rev-vdW-DF2": [0.91, 0.91, 8.6, 10.2, 11.2], "r²SCAN+rVV10": [1.08, 1.08, 6.8, 8.6, 9.9], "optB88-vdW": [0.93, 0.93, 8.4, 10.0, 11.0], "RPBE": [-0.05, 0.0, 13.0, 13.1, 13.1], "log10_prefactor": 18.2}], "CO*": [{"step": "CO* → CO(g)", "values": "as above"}, {"step": "CO* → C* + O*", "rev-vdW-DF2": [-0.24, 1.56, -4.3, -1.5, 0.4], "r²SCAN+rVV10": [-0.36, 1.58, -4.5, -1.7, 0.3], "optB88-vdW": [-0.36, 1.53, -4.0, -1.3, 0.7], "RPBE": [0.26, 2.04, -9.4, -5.7, -3.1], "bonds_at_the_saddle": "C–O 1.81 Å", "log10_prefactor": 12.2}], "CH3*": [{"step": "CH3* → CH2* + H*", "rev-vdW-DF2": [0.4, 0.87, 5.1, 6.5, 7.5], "r²SCAN+rVV10": [0.36, 0.89, 5.0, 6.4, 7.5], "optB88-vdW": [0.43, 0.92, 4.6, 6.1, 7.2], "RPBE": [0.53, 0.96, 4.2, 5.8, 6.9], "bonds_at_the_saddle": "C–H 1.88 Å", "log10_prefactor": 14.2}, {"step": "CH3* → CH3(g)", "rev-vdW-DF2": [1.69, 1.69, -0.5, 2.4, 4.4], "r²SCAN+rVV10": [1.69, 1.69, -0.6, 2.4, 4.4], "optB88-vdW": [1.59, 1.59, 0.5, 3.3, 5.2], "RPBE": [1.12, 1.12, 5.5, 7.4, 8.7], "log10_prefactor": 17.2}]}, "the_precursor_alone": {"about": "One dose and purge of the precursor on the clean face at 400 °C, in rev-vdW-DF2's simulation.", "gases_given_off_less_taken_up_per_nm2": {"CO(g)": 620000, "Ni(CO)4(g)": -160000, "CO2(g)": 0.017}, "left_on_each_nm2": {"Ni*": 1.7, "O*": 0.59, "C2*": 0.23, "C*": 0.16}, "one_of_its_routes": "Ni(CO)4(g) → Ni(s) + 4 CO(g)", "steps": [{"step": "Ni(CO)4(g) → Ni(CO)4*", "values": "as above"}, {"step": "Ni(CO)4* → Ni(CO)3* + CO*", "values": "as above"}, {"step": "Ni(CO)3* → Ni(CO)2* + CO*", "values": "as above"}, {"step": "Ni(CO)2* → Ni(CO)* + CO*", "values": "as above"}, {"step": "Ni(CO)* → Ni* + CO*", "values": "as above"}, {"step": "CO* → CO(g)", "times": "4", "values": "as above"}, {"step": "Ni* → Ni(s)", "values": "as above"}]}, "by_thermodynamics": {"about": "Each reactant's most favourable overall reaction by itself or with the film, whatever its rate, among the calculated solids and this network's gases, by rev-vdW-DF2's free energy at 300 °C.", "Ni(CO)4": {"reaction": "49/6 NiAl(s) + Ni(CO)4(g) → 11/6 Ni5Al3(s) + 4/3 Al2O3(s) + 4 C(s)", "electronic energy, and free energy at 200, 300 and 400 °C with each gas at 1 bar, in eV": {"rev-vdW-DF2": [-13.51, -11.48, -11.09, -10.68], "r²SCAN+rVV10": [-14.37, -12.34, -11.94, -11.54], "optB88-vdW": [-14.27, -12.24, -11.84, -11.44], "RPBE": [-9.69, -7.66, -7.27, -6.86]}, "agreement": "The functionals agree on the sign at 300 °C, where they differ by up to 4.67 eV, or 44% of its mean size."}, "Al(CH3)3": {"reaction": "2 NiAl(s) + Al(CH3)3(g) → Ni2Al3(s) + 3/4 C(s) + 9/4 CH4(g)", "electronic energy, and free energy at 200, 300 and 400 °C with each gas at 1 bar, in eV": {"rev-vdW-DF2": [-1.76, -2.04, -2.1, -2.16], "r²SCAN+rVV10": [-1.78, -2.06, -2.12, -2.18], "optB88-vdW": [-1.71, -1.98, -2.04, -2.1], "RPBE": [-1.58, -1.86, -1.92, -1.98]}, "agreement": "The functionals agree on the sign at 300 °C, where they differ by up to 0.20 eV, or 10% of its mean size."}}, "decomposition_in_the_gas": {"method": "Single points in Gaussian bases in our DFT code, on PBE0-D3(BJ) structures, for the single steps that a search with the learned potential OrbMol-v2 found likeliest. Saddles have transition-state theory's rates, and bonds that break without one a ceiling, from rejoining at every collision. The rates are for 10 Pa of the vapour in 100 Pa of N2, and are forward ones alone, so less is lost where the products rejoin. Surfaces, chains and routes of several steps aren't counted, and can be far faster. Against 5 measured rates of silanes' and aluminium alkyls' eliminations at high pressure, the rates were off by a mean factor of 18.1 in ωB97M-V, 19.8 in PBE0-D3(BJ) and 86.0 in r²SCAN-D4. As free-energy barriers, in ωB97M-V, 8 differences between them of over 0.2 eV (0.68 on average) were 29% off, and 100% had the right sign. So ωB97M-V missed our pass mark (tenfold, with differences under 50% off and 85% right in sign). No transition metal's rate was checked, nor the slowing at low pressure. These rates aren't in the simulation.", "Ni(CO)4": {"fastest_at_400_°C": "Ni(CO)4 → Ni(CO)3 + CO", "doubts": ["Some of these results are doubtful; see the notes after them."], "log10 of a ceiling on the calculated channels' forward rate per second at 200, 300 and 400 °C": {"ωB97M-V": [4.4, 5.4, 6.0], "PBE0-D3(BJ)": [3.4, 4.7, 5.5], "r²SCAN-D4": [1.8, 3.6, 4.7], "ωB97M(2)": [0.3, 2.5, 3.9], "CCSD(T)": [2.6, 4.2, 5.1]}, "notes_on_the_results": {"doubts": ["ωB97M-V's energy of Ni(CO)4 → Ni(CO)3 + CO is 29 kJ/mol below CCSD(T)'s 131 (both electronic), so the main value is unsure."]}}, "Al(CH3)3": {"fastest_at_400_°C": "Al(CH3)3 → Al(CH3)2 + CH3", "log10 of a ceiling on the calculated channels' forward rate per second at 200, 300 and 400 °C": {"ωB97M-V": [-21.6, -14.8, -9.9], "PBE0-D3(BJ)": [-18.9, -12.6, -8.1], "r²SCAN-D4": [-17.6, -11.4, -7.1], "ωB97M(2)": [-21.1, -14.3, -9.6], "CCSD(T)": [-20.3, -13.7, -9.0]}}}}, "simulated_growth": {"about": "Simulated every 25 °C. Growth is the metal's atoms a nm² in the last cycle, and counts from 0.15. It's unlimited, as in chemical vapour deposition, if it's over 30 or if a dose of the precursor by itself still deposits over a quarter as much after 200 to 1,900 s of it, on the shared steps, which lack any traps or routes that this cycle's add. That deposit may then still be changing, by tenfold or more. What one reactant deposits otherwise is named at about that share, and etching is a net loss of the metal. Such rates assume an endless supply of gas. Self-limited growth needn't be saturated, since the cycle may clear the residues that stop a reactant by itself. A window is where growth is self-limited, the metal's share of the deposit is within 9 at.% of the film's, the precursor doesn't go on depositing with its residues, and no foreign solid is named. One is named only if it's favoured at the end of every dose (in unlimited growth, of the precursor's), among the elements and the incomplete set of compounds, nearly all binary, that were calculated. The face also has to hold over one atom a nm² of each of its foreign elements, even if only in whole ligands, so a solid may be favoured within a window too. Of several, the one that gains most for each of its atoms is named, though another may be more stable. All four functionals put every checked deposition from a halide, a carbonyl or RuO4 too far uphill, by about half of its enthalpy's mean size, so a lack of growth, or etching, may be false even where they agree.", "doubt": "Any metal from the precursor by itself grows at this compound face's rates, though it would soon cover the face, so such growth may be false. The precursor's carbon has no sink in the model's main runs, so any that stays shuts the face, and limits the growth by assumption. A lack of deposition by the precursor alone, or a window's upper end, is therefore no sign that it's stable. In the other limit, if its carbon can also become graphite with no barrier, which may be too easy, the precursor alone first goes on depositing at 50 °C in rev-vdW-DF2. Only bare C atoms and chains become graphite, so any other fragments can jam the face, and delay that by over 100 K. Near or below the simulated amounts of Al(CH3)*, DFT's layers rebuild the face or react, so their saturation is unsure, and a real face may go on reacting.", "rev-vdW-DF2": {"outcomes": {"50 to 375 °C": "unlimited growth, off the film's composition, with solid C favoured", "400 °C": "no growth of NiAl, with solid C favoured", "425 to 475 °C": "the cycles deposit an excess of the co-reactant's metal, with solid C favoured", "500 °C": "no growth of NiAl, with solid C favoured", "525 to 550 °C": "no growth of NiAl, with solid C favoured; the co-reactant by itself, from the clean face, goes on depositing its own metal", "575 to 650 °C": "no growth of NiAl, with solid C favoured"}, "°C": [100, 150, 200, 250, 300, 350, 400], "Ni in a cycle": [15, 300, 830, 6100, 22000, 5600, 0.041], "Al in a cycle": [0, 0, 0.073, 1.8, 16, 140, 0.69], "Ni from the precursor alone, with no sink for its carbon": [14, 410, 6800, 63000, 170000, 160000, 160000], "Ni from the precursor alone, if its residues can form solids, and its carbon graphite, with no barrier": [14, 410, 6800, 63000, 170000, 160000, 160000], "atoms from Al(CH3)3 alone, in one dose after a long exposure of the clean face": [0, 0, 0, 0.16, 1.3, 0.1, 0.07], "still_changing_in_the_last_cycle": "400 to 650 °C", "earlier_cycles_that_did_grow_where_the_last_doesn't,_if_ten_or_more": {"400 °C": 12}, "C left in broken ligands by its first dose": [0, 0, 0, 0, 0, 0.34, 0.61]}, "r²SCAN+rVV10": {"outcomes": {"50 °C": "no growth of NiAl, with solid C favoured", "75 to 275 °C": "unlimited growth, off the film's composition, with solid C favoured", "300 °C": "unlimited growth, with solid C favoured", "325 °C": "unlimited growth, off the film's composition, with solid C favoured", "350 to 375 °C": "unlimited growth, off the film's composition, with solid C favoured; the co-reactant by itself, from the clean face, goes on depositing its own metal", "400 °C": "unlimited growth, off the film's composition, with solid C favoured", "425 °C": "the cycles deposit an excess of the co-reactant's metal, with solid C favoured", "450 to 625 °C": "the cycles deposit an excess of the co-reactant's metal, with solid C favoured; the co-reactant by itself, from the clean face, goes on depositing its own metal", "650 °C": "the cycles deposit an excess of the co-reactant's metal, with solid C favoured"}, "°C": [100, 150, 200, 250, 300, 350, 400], "Ni in a cycle": [3.3, 55, 220, 0.84, 0.56, 0.35, 0.2], "Al in a cycle": [0, 0, 0, 0.022, 0.52, 0.58, 1.5], "Ni from the precursor alone, with no sink for its carbon": [2.5, 72, 1400, 15000, 100000, 160000, 160000], "Ni from the precursor alone, if its residues can form solids, and its carbon graphite, with no barrier": [2.5, 72, 1400, 15000, 100000, 160000, 160000], "atoms from Al(CH3)3 alone, in one dose after a long exposure of the clean face": [0, 0, 0, 0, 0.028, 0.19, 0.07], "still_changing_in_the_last_cycle": "200 to 250, 300 to 550 and 625 to 650 °C", "C left in broken ligands by its first dose": [0, 0, 0, 0, 0, 0.044, 1.4], "at_50_°C_where_the_cycles_give_no_growth": {"left_on_each_nm2": {"C2H2*": 3.0, "Al(CH3)*": 2.6, "Al(CH3)2*": 2.2, "Ni(CO)2*": 0.98}, "most_limiting_step": "CO* → CO(g), in the dose and purge of Ni(CO)4. Its barrier on the bare face is 1.47 eV. Made ten times faster both ways, it raises the growth a few cycles later from 0.035 to 0.14, the most of 10 tried that pile up no residue. Over the last 20 of 200 more cycles the mean growth is 0.13 with that haste, and 0.035 without."}}, "optB88-vdW": {"outcomes": {"50 to 375 °C": "unlimited growth, off the film's composition, with solid C favoured", "400 to 425 °C": "unlimited growth, off the film's composition, with solid C favoured; the co-reactant by itself, from the clean face, goes on depositing its own metal", "450 °C": "the cycles deposit an excess of the co-reactant's metal, with solid C favoured; the co-reactant by itself, from the clean face, goes on depositing its own metal", "475 to 500 °C": "the cycles deposit an excess of the co-reactant's metal, with solid C favoured", "525 to 575 °C": "the cycles deposit an excess of the co-reactant's metal, with solid C favoured; the co-reactant by itself, from the clean face, goes on depositing its own metal", "600 to 625 °C": "the cycles deposit an excess of the co-reactant's metal, with solid C favoured", "650 °C": "no growth of NiAl, with solid C favoured"}, "°C": [100, 150, 200, 250, 300, 350, 400], "Ni in a cycle": [19, 410, 990, 6200, 22000, 48000, 1.9], "Al in a cycle": [0, 0, 0.07, 1.6, 18, 170, 3.1], "Ni from the precursor alone, with no sink for its carbon": [18, 520, 8400, 74000, 170000, 160000, 160000], "Ni from the precursor alone, if its residues can form solids, and its carbon graphite, with no barrier": [18, 520, 8400, 74000, 170000, 160000, 160000], "atoms from Al(CH3)3 alone, in one dose after a long exposure of the clean face": [0, 0, 0.029, 0.022, 0.027, 0.076, 0.48], "still_changing_in_the_last_cycle": "400 to 450 and 500 to 650 °C", "C left in broken ligands by its first dose": [0, 0, 0, 0, 0, 0.24, 0.41]}, "RPBE": {"outcomes": {"50 to 425 °C": "unlimited growth, off the film's composition, with solid C favoured", "450 °C": "no growth of NiAl, with solid C favoured", "475 °C": "no growth of NiAl, with solid C favoured; the co-reactant by itself, from the clean face, goes on depositing its own metal", "500 to 650 °C": "the cycles deposit an excess of the co-reactant's metal, with solid C favoured; the co-reactant by itself, from the clean face, goes on depositing its own metal"}, "°C": [100, 150, 200, 250, 300, 350, 400], "Ni in a cycle": [52, 860, 4200, 7200, 5400, 1700, 520], "Al in a cycle": [0, 0, 0, 0, 0.032, 0.54, 1.6], "Ni from the precursor alone, with no sink for its carbon": [52, 890, 4600, 8100, 6400, 4200, 3000], "Ni from the precursor alone, if its residues can form solids, and its carbon graphite, with no barrier": [52, 890, 4600, 8100, 6400, 4200, 3000], "atoms from Al(CH3)3 alone, in one dose after a long exposure of the clean face": [0, 0, 0, 0, 0.013, 0.1, 0.077], "still_changing_in_the_last_cycle": "325 to 650 °C", "C left in broken ligands by its first dose": [0, 0, 0, 0, 0, 0, 0]}, "rev-vdW-DF2, if every adsorbate crowds every other": {"50 to 650 °C": "unlimited growth, off the film's composition, with solid C favoured"}}, "one_simulated_cycle": {"about": "Cycle 100 of rev-vdW-DF2's simulation at 50 °C, on each nm². Only the largest amounts are given.", "doses": [{"dose": "Ni(CO)4", "gases_given_off_less_taken_up": {"CO(g)": 0.86, "Ni(CO)4(g)": -0.23, "C2H2(g)": 0.011}, "left_after_its_purge": {"Al(CH3)*": 7.0, "Ni(CO)2*": 3.9, "Ni*": 0.077, "CO*": 0.062}, "change_in_solids": {"Ni(s)": 0.14}}, {"dose": "Al(CH3)3", "gases_given_off_less_taken_up": {"CO(g)": 0.042, "H2(g)": 0.018, "Al(CH3)3(g)": -0.011}, "left_after_its_purge": {"Al(CH3)*": 7.0, "Ni(CO)2*": 3.8, "CO*": 0.17, "Ni*": 0.077, "Ni(CO)3*": 0.051}, "change_in_solids": {"Ni(s)": 0.083}}], "atoms_still_piling_up_in_each_cycle": {"H": 0.032, "Al": 0.011, "C": 0.011}}, "simulated_window_up_to_400_°C": {"rev-vdW-DF2": "none", "r²SCAN+rVV10": "none", "optB88-vdW": "none", "RPBE": "none", "agreement": "No functional has one.", "rev-vdW-DF2, if every adsorbate crowds every other": "none"}}